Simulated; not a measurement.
{"property": "hyperfine couplings of a paramagnetic defect, as ESR and ENDOR would see them", "host": "α-Al₂O₃", "formula": "Al2O3", "defect": "Si on a site of Al next to a vacancy of O", "symbol": "Si_Al–v_O", "charge": 0, "spin_S": "1/2", "method": "Every coupling is calculated by DFT, and not measured, in the plane-wave PAW program VASP 6.6.1 (a patched build), with the tensors as in Szász, Hornos, Marsman and Gali (Phys. Rev. B 88, 075202). Each is under its method's name: the screened hybrid HSE06; DD-PBE0, an unscreened hybrid with a share of 1/ε∞ = 0.322 of exact exchange (with ε∞ from r²SCAN in our DFT code); the meta-GGA r²SCAN; or the GGA PBEsol. With less exact exchange a trapped carrier tends to spread further. The cell has 190 sites, on r²SCAN's lattice from our DFT code, with the Γ point alone, a cutoff of 400 eV and the PAW files Al_GW, O and Si_GW. The starting structure and the spin came from an earlier search over sites, shapes and spins, in r²SCAN and HSE06 in our DFT code. HSE06 relaxed it at that spin, aiming at forces under 0.05 eV/Å. Each method was then made self-consistent at that one structure and spin, from HSE06's orbitals. The contact term includes VASP's perturbative term for the core's polarisation at O, which VASP finds with a GGA's potential in every method. It leaves out the frozen core's polarisation at Al and Si. The calculation is scalar-relativistic, with no spin–orbit coupling, and so has no g shift and no orbital term. It has no vibrations either. Nuclear spins, moments and abundances are from EasySpin's table, after Stone (IAEA INDC(NDS)-0658 and 0650).", "lab_check": "For nuclei other than transition-metal guests' own, the method passed its check against 73 measured couplings of 45 centres: HSE06's median error in a coupling's size was 7%, with 65 within 30%. DD-PBE0's was 7%, r²SCAN's 10% and PBEsol's 19%. HSE06's median error in 16 measured quadrupole couplings' sizes was 8%, and 58 of 71 centres had the point group of their source's model. Signs weren't checked, and many of the measured values were read from abstracts or from others' tables. Another 8 measured centres have no finished calculation.", "known_error": "In tests in HSE06 on a few centres, the largest coupling of the atom with the most spin changed by up to 7% in a cell twice as large (5 centres, in SiC, AlN, Si₃N₄ and HfO₂), by up to 3% with a higher cutoff and finer grids (9 centres), and by under 1% when relaxed further (10). In the first two of those tests, weaker couplings changed by up to 11% and 6%. All of those were at the Γ point. For five more centres in smaller cells of InGaZnO₄, In₂O₃ and ZnO, three of them at a mean-value point, the higher cutoff and finer grids changed none by over 4%. In narrower gaps the spin reaches further, and the errors are larger: for Se⁺ in Si, in PBEsol, 512 sites on a mesh changed the nearest Si's coupling by about 20%, and a weaker one by over a factor of two. Each PAW file was tested on a few small radicals or free ions, against all-electron X2C in PySCF in the same functional, with the coupling's operator by our own code. Each isotope below has VASP's error in a for the worst test with s-like spin, and for the worst with pure p or d spin, whose a comes from polarisation alone, where there was such a test. Those errors are percentages of the all-electron HSE06 value, and a positive one lies on the side away from zero. With p or d spin, much of r²SCAN's and PBEsol's difference from HSE06 in a is this error in the core's treatment, so b and the atoms' spins compare the functionals more fairly. The field gradients weren't tested in that way. Quadrupole couplings of B, Zn, Ga, Ge and In may be somewhat off. Searching 61 defects again, with three times the random moves, found a lower state at 7 of their 183 stable charges (4%).", "definitions": "Couplings are for H = S·A·I, with the state's whole spin S, and include the sign of the isotope's magnetic moment. The isotropic part a is the contact term. The axial part b is half of the dipolar principal value of largest size, so an axial tensor has a + 2b along its axis and a − b across it. At g = 2, 28.0 MHz splits a line by 1 mT. Vzz is the electric field gradient's principal value of largest size, and η is |Vxx − Vyy|/|Vzz|. In the methods other than HSE06, b and Vzz are from the principal values whose axes lie nearest to HSE06's. An atom's spin is the net spin, in electrons, of all the space that is nearer to it than to any other atom, so a vacancy's is shared among its neighbours. The parts by angular momentum are those within its PAW sphere, which misses much of a diffuse orbital and can take in some of a neighbour's. Places are in Å from the defect's middle. They and the axes are in the Cartesian frame of the primitive cell below. A small v is a vacancy.", "notes": ["In the search this charge was never the lowest, at any Fermi level in the gap, so it would be seen only out of equilibrium, as after light or irradiation.", "The quadrupole coupling of Al may be somewhat too small, through its PAW file."], "structure_in_HSE06": {"in_words": "One Si lies on a 6-fold site of Al, with 5 O at 1.78 to 2.20 Å. A 4-fold site of O is empty, 1.84 Å from the Si.", "atoms_as_element_x_y_z_spin": ["Si -0.47 0.70 -0.36 0.25", "Al -0.38 -2.01 1.17 0.22", "O -2.11 0.63 0.34 0.03", "O 0.25 2.19 0.36 0.04", "O -1.15 1.89 -1.72 0.01", "Al 1.88 -0.64 -0.97 0.02", "Al 1.92 -0.75 1.71 0.16", "O -1.23 -0.60 -1.88 0.03", "O 1.07 0.68 -1.93 0.04", "O 2.61 0.56 0.35 0.00", "O 2.67 -1.96 0.36 0.05"]}, "spin_on_all_atoms_by_element": {"HSE06": {"Al": 0.42, "O": 0.33, "Si": 0.25}, "DD-PBE0": {"Al": 0.42, "O": 0.33, "Si": 0.25}, "r²SCAN": {"Al": 0.42, "O": 0.32, "Si": 0.26}, "PBEsol": {"Al": 0.4, "O": 0.35, "Si": 0.26}}, "isotopes": {"²⁹Si": {"I": "1/2", "γ/2π_MHz/T": -8.465, "natural_abundance_percent": 4.6832, "tests_on_radicals": {"with s-like spin": {"all_electron_a_in_HSE06_MHz": -416, "VASP's_error_percent": {"HSE06": 1, "r²SCAN": -5, "PBEsol": 2}}, "with pure p spin": {"all_electron_a_in_HSE06_MHz": -145, "VASP's_error_percent": {"HSE06": 3, "r²SCAN": -15, "PBEsol": 8}}, "VASP's_error_in_b_in_HSE06_percent": -1}}, "²⁷Al": {"I": "5/2", "γ/2π_MHz/T": 11.103, "Q_barn": 0.1466, "natural_abundance_percent": 100.0, "tests_on_radicals": {"with s-like spin": {"all_electron_a_in_HSE06_MHz": 640, "VASP's_error_percent": {"HSE06": -1, "r²SCAN": -5, "PBEsol": 0}}, "with pure p spin": {"all_electron_a_in_HSE06_MHz": -118, "VASP's_error_percent": {"HSE06": 4, "r²SCAN": 11, "PBEsol": -4}}, "VASP's_error_in_b_in_HSE06_percent": 0}}, "¹⁷O": {"I": "5/2", "γ/2π_MHz/T": -5.774, "Q_barn": -0.0256, "natural_abundance_percent": 0.038, "tests_on_radicals": {"with s-like spin": {"all_electron_a_in_HSE06_MHz": -275, "VASP's_error_percent": {"HSE06": 3, "r²SCAN": 15, "PBEsol": 6}}, "with pure p spin": {"all_electron_a_in_HSE06_MHz": -58.8, "VASP's_error_percent": {"HSE06": 5, "r²SCAN": 69, "PBEsol": 19}}, "VASP's_error_in_b_in_HSE06_percent": 2}}}, "about_the_shells": "No symmetry was imposed on the runs. The approximate point group has those of the crystal's operations that keep the nearby atoms within 0.07 Å (0.2 Å in a flexible network, if its bonds match), and the main spins and their couplings within 15%, in HSE06 or on a mesh if one was run. Spins and tensors are averaged over it, since the supercell and its k-point often have less symmetry than the defect. Where they split like nuclei by more than that, the group found is too low. A shell is the nuclei of one element that lie about as far from the defect's middle and whose principal values match within about 5% of the largest, by symmetry or by chance. Its values are their mean, and its place, neighbours and axis are those of one of them. Only the defect's own atoms, those with the most spin and the most strongly coupled are given, and none that lies nearly as close to the defect's image in the next cell. The values are for one frozen structure, whose spin can be gathered on fewer atoms than ESR finds. A real centre that hops or tunnels between like distortions shows their average, and one on another of the host's sites may differ.", "approximate_point_group": "C1", "shells": [{"nucleus": "²⁹Si", "count": 1, "role": "the defect's own and the one with the most spin in HSE06", "place_Å": "-0.47 0.70 -0.36", "neighbours": "3 O at 1.78 to 1.93 Å", "spin_on_each_atom": {"HSE06": 0.251, "DD-PBE0": 0.251, "r²SCAN": 0.259, "PBEsol": 0.257}, "spin_in_its_sphere_in_HSE06": {"s": 0.173, "p": 0.04}, "isotropic_a_MHz": {"HSE06": -1703, "DD-PBE0": -1722, "r²SCAN": -1688, "PBEsol": -1657}, "axial_b_MHz": {"HSE06": -14.2, "DD-PBE0": -14.9, "r²SCAN": -15.2, "PBEsol": -11.9}, "principal_values_in_HSE06_MHz": [-1731, -1690, -1688], "axis_of_b_in_HSE06": "-0.68 0.72 0.14"}, {"nucleus": "²⁷Al", "count": 1, "place_Å": "-0.38 -2.01 1.17", "from_the_nearest_atom_with_the_most_spin_Å": 3.11, "neighbours": "5 O at 1.87 to 2.05 Å", "spin_on_each_atom": {"HSE06": 0.218, "DD-PBE0": 0.221, "r²SCAN": 0.22, "PBEsol": 0.198}, "spin_in_its_sphere_in_HSE06": {"s": 0.052, "p": 0.043, "d": 0.01}, "isotropic_a_MHz": {"HSE06": 490, "DD-PBE0": 496, "r²SCAN": 489, "PBEsol": 466}, "axial_b_MHz": {"HSE06": 19.0, "DD-PBE0": 19.5, "r²SCAN": 19.4, "PBEsol": 16.4}, "principal_values_in_HSE06_MHz": [528, 471, 470], "axis_of_b_in_HSE06": "0.73 0.59 -0.34", "quadrupole_coupling_eQVzz/h_MHz": {"HSE06": 5.01, "DD-PBE0": 5.09, "r²SCAN": 4.91, "PBEsol": 4.67}, "η_in_HSE06": 0.55}, {"nucleus": "²⁷Al", "count": 1, "place_Å": "1.92 -0.75 1.71", "from_the_nearest_atom_with_the_most_spin_Å": 3.48, "neighbours": "5 O at 1.85 to 2.00 Å", "spin_on_each_atom": {"HSE06": 0.164, "DD-PBE0": 0.166, "r²SCAN": 0.167, "PBEsol": 0.147}, "spin_in_its_sphere_in_HSE06": {"s": 0.028, "p": 0.034, "d": 0.012}, "isotropic_a_MHz": {"HSE06": 261, "DD-PBE0": 262, "r²SCAN": 264, "PBEsol": 256}, "axial_b_MHz": {"HSE06": 15.3, "DD-PBE0": 15.6, "r²SCAN": 15.7, "PBEsol": 13.6}, "principal_values_in_HSE06_MHz": [291, 245, 245], "axis_of_b_in_HSE06": "0.80 0.08 0.60", "quadrupole_coupling_eQVzz/h_MHz": {"HSE06": -3.07, "DD-PBE0": -3.14, "r²SCAN": -3.24, "PBEsol": -2.74}, "η_in_HSE06": 0.72}, {"nucleus": "¹⁷O", "count": 1, "place_Å": "1.03 -2.10 2.61", "from_the_nearest_atom_with_the_most_spin_Å": 4.35, "neighbours": "4 Al at 1.83 to 2.02 Å", "spin_on_each_atom": {"HSE06": 0.057, "DD-PBE0": 0.057, "r²SCAN": 0.057, "PBEsol": 0.053}, "spin_in_its_sphere_in_HSE06": {"s": 0.009, "p": 0.035}, "isotropic_a_MHz": {"HSE06": -85.6, "DD-PBE0": -86.9, "r²SCAN": -90.1, "PBEsol": -79.4}, "core's_part_of_a_in_HSE06_MHz": 4.84, "axial_b_MHz": {"HSE06": -7.72, "DD-PBE0": -7.85, "r²SCAN": -7.95, "PBEsol": -7.02}, "principal_values_in_HSE06_MHz": [-101, -78.0, -77.7], "axis_of_b_in_HSE06": "0.19 -0.41 0.89", "quadrupole_coupling_eQVzz/h_MHz": {"HSE06": 2.34, "DD-PBE0": 2.34, "r²SCAN": 2.25, "PBEsol": 2.21}, "η_in_HSE06": 0.49}, {"nucleus": "¹⁷O", "count": 1, "place_Å": "2.67 -1.96 0.36", "from_the_nearest_atom_with_the_most_spin_Å": 4.18, "neighbours": "4 Al at 1.84 to 2.04 Å", "spin_on_each_atom": {"HSE06": 0.051, "DD-PBE0": 0.052, "r²SCAN": 0.052, "PBEsol": 0.049}, "spin_in_its_sphere_in_HSE06": {"s": 0.006, "p": 0.025}, "isotropic_a_MHz": {"HSE06": -56.8, "DD-PBE0": -57.4, "r²SCAN": -60.2, "PBEsol": -55.2}, "core's_part_of_a_in_HSE06_MHz": 3.53, "axial_b_MHz": {"HSE06": -5.65, "DD-PBE0": -5.75, "r²SCAN": -5.79, "PBEsol": -5.21}, "principal_values_in_HSE06_MHz": [-68.1, -51.2, -51.1], "axis_of_b_in_HSE06": "0.89 -0.41 -0.20", "quadrupole_coupling_eQVzz/h_MHz": {"HSE06": 2.51, "DD-PBE0": 2.52, "r²SCAN": 2.42, "PBEsol": 2.35}, "η_in_HSE06": 0.37}, {"nucleus": "¹⁷O", "count": 1, "place_Å": "0.25 2.19 0.36", "from_the_nearest_atom_with_the_most_spin_Å": 1.81, "neighbours": "1 Si at 1.81 Å and 3 Al at 1.88 to 1.98 Å", "spin_on_each_atom": {"HSE06": 0.035, "DD-PBE0": 0.035, "r²SCAN": 0.034, "PBEsol": 0.037}, "spin_in_its_sphere_in_HSE06": {"s": 0.006, "p": 0.024}, "isotropic_a_MHz": {"HSE06": -54.9, "DD-PBE0": -54.8, "r²SCAN": -55.7, "PBEsol": -56.5}, "core's_part_of_a_in_HSE06_MHz": 3.5, "axial_b_MHz": {"HSE06": -5.64, "DD-PBE0": -5.68, "r²SCAN": -5.53, "PBEsol": -5.53}, "principal_values_in_HSE06_MHz": [-66.2, -49.4, -49.1], "axis_of_b_in_HSE06": "0.19 0.95 0.24", "quadrupole_coupling_eQVzz/h_MHz": {"HSE06": -2.75, "DD-PBE0": -2.78, "r²SCAN": -2.72, "PBEsol": -2.56}, "η_in_HSE06": 0.87}, {"nucleus": "¹⁷O", "count": 1, "place_Å": "1.07 0.68 -1.93", "from_the_nearest_atom_with_the_most_spin_Å": 2.2, "neighbours": "3 Al at 1.81 to 1.90 Å", "spin_on_each_atom": {"HSE06": 0.044, "DD-PBE0": 0.044, "r²SCAN": 0.044, "PBEsol": 0.046}, "spin_in_its_sphere_in_HSE06": {"s": 0.005, "p": 0.03}, "isotropic_a_MHz": {"HSE06": -47.2, "DD-PBE0": -48.3, "r²SCAN": -51.2, "PBEsol": -43.6}, "core's_part_of_a_in_HSE06_MHz": 4.73, "axial_b_MHz": {"HSE06": -6.83, "DD-PBE0": -6.9, "r²SCAN": -6.8, "PBEsol": -6.68}, "principal_values_in_HSE06_MHz": [-60.9, -40.5, -40.3], "axis_of_b_in_HSE06": "-0.58 0.01 0.81", "quadrupole_coupling_eQVzz/h_MHz": {"HSE06": 2.11, "DD-PBE0": 2.12, "r²SCAN": 1.96, "PBEsol": 1.94}, "η_in_HSE06": 0.51}, {"nucleus": "¹⁷O", "count": 1, "place_Å": "-2.11 0.63 0.34", "from_the_nearest_atom_with_the_most_spin_Å": 1.78, "neighbours": "1 Si at 1.78 Å and 3 Al at 1.86 to 2.03 Å", "spin_on_each_atom": {"HSE06": 0.025, "DD-PBE0": 0.025, "r²SCAN": 0.024, "PBEsol": 0.028}, "spin_in_its_sphere_in_HSE06": {"s": 0.004, "p": 0.018}, "isotropic_a_MHz": {"HSE06": -38.1, "DD-PBE0": -37.5, "r²SCAN": -38.1, "PBEsol": -41.6}, "core's_part_of_a_in_HSE06_MHz": 2.64, "axial_b_MHz": {"HSE06": -4.33, "DD-PBE0": -4.33, "r²SCAN": -4.17, "PBEsol": -4.4}, "principal_values_in_HSE06_MHz": [-46.8, -33.9, -33.7], "axis_of_b_in_HSE06": "0.97 -0.12 -0.22", "quadrupole_coupling_eQVzz/h_MHz": {"HSE06": 3.13, "DD-PBE0": 3.15, "r²SCAN": 3.03, "PBEsol": 2.9}, "η_in_HSE06": 0.83}], "agreement_between_methods": {"about": "Each is against HSE06. The overlap is 1 − Σ|s − s′|/Σ(|s| + |s′|) over all atoms, and is 1 where their spins are the same. The counts and the mean are over the shells above that have a principal value of 5 MHz or more in HSE06, and the mean is of the changes' sizes, in the principal value whose axis lies nearest to that of HSE06's largest.", "DD-PBE0": {"overlap_of_the_atoms'_spins": 0.99, "shells_with_the_same_sign_of_a": "8 of 8", "same_strongest_shell": true, "mean_change_in_the_largest_principal_value_percent": 1}, "r²SCAN": {"overlap_of_the_atoms'_spins": 0.98, "shells_with_the_same_sign_of_a": "8 of 8", "same_strongest_shell": true, "mean_change_in_the_largest_principal_value_percent": 3}, "PBEsol": {"overlap_of_the_atoms'_spins": 0.96, "shells_with_the_same_sign_of_a": "8 of 8", "same_strongest_shell": true, "mean_change_in_the_largest_principal_value_percent": 5}}, "host_crystal": {"space_group": "R-3c", "primitive_cell_Å": ["-4.7596 0.0000 0.0000", "2.3798 -4.1219 0.0000", "-2.3798 1.3740 4.3321"], "supercell_matrix": [[-2, -3, -1], [0, 2, -1], [3, 0, -1]], "nearest_image_Å": 12.7}, "run_times": ["a rough start in PBEsol or PBEsol+U, an HSE06 relaxation, and the couplings in HSE06 and then in the three other methods, in VASP (189 atoms): 4,127 s on 16 vCPUs (AMD EPYC)."]}